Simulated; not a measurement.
{"formula": "PbPaCl6", "space_group": "P-31c", "property": "magnetic ground state among collinear orders", "method": {"name": "r²SCAN+rVV10", "program": "dft", "known_error": "On compounds of Ce, Yb and the actinides in our tests, it told rightly whether a magnet has a net moment or is an antiferromagnet in 29 of 41, and gave moments to 30 of 43 that have no magnetic order. Its competing phases and elements may have used any of our builds. Put on one zero, their energies agreed within 0.13 meV per atom in nine of ten, but about one magnetic run in fifty ended in another state."}, "notes": ["The moments are spins alone, and a site's is that within a sphere whose radius is about 0.4 of its atom's shortest bond.", "The values with spin–orbit coupling rest on a further run, with no atom moved and the spins started along c. All the others leave it out.", "Few compounds of Pa have been made, so a missing competing phase is likelier than usual.", "A partly filled 5f shell has several states in r²SCAN, and a calculation can end in one that is up to 0.1 eV per atom above the lowest, with another gap and another ranking of the magnetic orders.", "The moments on protactinium are the spins alone, without the orbital moment, which opposes the spin and is usually as large or larger. The real moments on protactinium, and their order, may be quite different, or they may vanish.", "r²SCAN puts the filled 5f levels of protactinium too high and the empty ones too low, so the real gap may be much wider than r²SCAN's, as it was by 1.5 to 2 eV in our tests of three dioxides.", "The ground state's two gaps alone don't show whether spin–orbit coupling has inverted the bands.", "With spin–orbit coupling a gap in r²SCAN+rVV10 is usually too narrow, unless the bands are inverted, so it needn't be nearer the real one than the gap without."], "caution": "Some of these results are doubtful; see the notes after them.", "structure": {"cell": {"a": 6.653, "c": 12.608}, "sites": [["Pb", "2c", "1/3", "2/3", 0.25], ["Pa", "2b", 0, 0, 0], ["Cl", "12i", 0.0272, 0.339, 0.6209]], "relaxed_in": "r²SCAN+rVV10", "starting_structure": "a calculated one from the Alexandria database"}, "values": {"magnetic_order": "ferromagnetic", "kind_of_order_is_decided_in_this_method": false, "net_moment_μB_per_formula_unit": 1.0, "magnetisation_T": 0.048, "site_moments_μB": {"Pa": 0.93}, "with_spin_orbit": {"sizes_of_spin_moments_μB": {"Pa": 0.86}, "net_spin_moment_μB_per_formula_unit": 0.93}, "without_it_on_the_same_k_points": {"sizes_of_spin_moments_μB": {"Pa": 0.93}, "net_spin_moment_μB_per_formula_unit": 1.0}, "list_of_orders": [{"order": "spins opposed in all of the Pa–Pa pairs at 6.30 Å and none at 6.65 Å", "energy_meV_per_magnetic_atom": -0.1}, {"order": "spins opposed in half of the Pa–Pa pairs at 6.30 Å and none at 6.65 Å", "energy_meV_per_magnetic_atom": 0.0}, {"order": "parallel spins", "energy_meV_per_magnetic_atom": 0}, {"order": "spins opposed in all of the Pa–Pa pairs at 6.30 Å and 2/3 at 6.65 Å", "energy_meV_per_magnetic_atom": 0.1}]}, "ground_state": {"method": "r²SCAN+rVV10", "program": "dft", "energy_above_hull_meV_per_atom": 40}, "notes_on_the_results": {"notes": ["By their coarse meshes of k-points, the list's energies can be several meV off.", "The lowest orders that were compared lie within 1 meV per magnetic atom of each other, so in this method the crystal would order only below about 10 K, if at all, unless other pairs of spins couple more strongly.", "The magnetic order is undecided, since the lowest states are too close to rank with confidence. One of them has opposed spins and no net moment, and the values are for another.", "No state is clearly lower than this one, of those found from seven collinear starts. The list's distances and energies, per Pa, are from rougher runs with fewer k-points, on the structure relaxed from parallel spins. With the full k-points, and relaxed only where that promised a gain, the best other state lies 0.1 meV per Pa lower. That is so slight that parallel spins are shown by convention. The gap depends on the order: in r²SCAN+rVV10 and on the same k-points, another state, with opposed spins and no net moment, has a gap that is 0.09 eV wider. The list leaves out further states, from +0.1 up."]}}